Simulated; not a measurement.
{"formula": "NH4K5Zn4Sn5S17", "space_group": "I-4m2", "property": "band gap", "method": {"name": "HSE06, without phonons or spin–orbit coupling, but for the values that name the coupling", "program": "dft", "known_error": "In our tests on 150 semiconductors to which it gave 1 to 4 eV, HSE06 missed the measured gap by 0.3 eV on average, and was up to about 1 eV too narrow in ionic ones."}, "notes": ["HSE06's band edges were sought on its k-mesh, at points where the ground state's bands lie at or near their edges, and where its own levels pointed to a narrower gap. So a place that symmetry doesn't fix is usually taken from those bands, and is only rough.", "The change that spin–orbit coupling makes to the gap is from HSE06 made self-consistent with it.", "Coordinates of k are in the reciprocal axes of the conventional cell."], "values": {"band_gap_eV": 2.59, "gap_type": "indirect", "valence_top_at": "near k = (0, 0, 0.47)", "conduction_bottom_at": "Γ", "least_direct_gap_eV": 2.66, "least_direct_gap_at": "Γ", "band_gap_with_spin_orbit_eV": 2.6, "least_direct_gap_with_spin_orbit_eV": 2.66}, "structure": {"cell": {"a": 13.813, "c": 9.343}, "sites": [["K", "2a", 0, 0, 0], ["K", "8g", 0.2636, 0.2636, 0], ["Zn", "8i", 0.1386, 0, 0.3583], ["Sn", "2c", 0, 0.5, 0.25], ["Sn", "8i", 0.224, 0, 0.7285], ["N", "2d", 0, 0.5, 0.75], ["H", "8i", 0.44, 0, 0.1855], ["S", "2b", 0, 0, 0.5], ["S", "8i", 0.2825, 0, 0.4886], ["S", "8i", 0.3585, 0, 0.9022], ["S", "16j", 0.1363, 0.1428, 0.7872]], "relaxed_in": "r²SCAN+rVV10", "starting_structure": "a measured one from the Crystallography Open Database"}, "ground_state": {"method": "r²SCAN+rVV10", "program": "dft", "energy_above_hull_meV_per_atom": 17, "band_gap_eV": 1.88, "band_gap_with_spin_orbit_eV": 1.88, "magnetic_order": "none"}, "run_times": {"this_property": ["HSE06 single point with band energies, 2 runs (36 atoms): 20 s (2×2×2 k-mesh, bands at 1 k-point) and 1.8 min (3×3×3 k-mesh, bands at 6 k-points) on 32 vCPUs.", "HSE06+SOC single point with band energies (36 atoms, 2×2×2 k-mesh, bands at 1 k-point): 2.4 min on 32 vCPUs (AMD EPYC).", "Together these used 2.4 vCPU-hours."]}}